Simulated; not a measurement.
{"formula": "Zn3TeO6", "space_group": "P2_1/c", "property": "effective masses", "method": {"name": "r²SCAN without spin–orbit coupling or phonons, as the bare bands' conductivity masses, averaged over each edge's carriers at 300 K", "program": "The DFT code and BoltzTraP2 26.3.1", "known_error": "We have no test on bands as narrow as its holes', whose masses depend strongly on the functional, and whose real carriers often hop as small polarons, while in our tests the electrons' masses of 12 semiconductors were 8% off HSE06's."}, "notes": ["A carrier's mass is the harmonic mean over directions.", "The distance to the next band is the least at one k-point, among the states within 0.1 eV of the edge.", "The remaining notes are on the crystal's structure and ground state.", "The gap of an oxide of Zn, Cd, In or tetravalent Sn in r²SCAN is often half the real one."], "caution": "The crystal's structure or ground state is in some doubt; see the notes after the results.", "values": {"electron_mass_mₑ": 0.26, "electron_density_of_states_mass_mₑ": 0.26, "effective_density_of_conduction_states_at_300_K_per_cm3": 3.2e+18, "conduction_bottom_at": "Γ", "distance_to_the_next_conduction_band_eV": 2.36, "hole_mass_mₑ": 4.1, "hole_masses_by_direction_mₑ": {"at 8° from the normal to the ab plane": 3.9, "along b": 4.2, "at 8° from a": 4.3}, "hole_density_of_states_mass_mₑ": 3.9, "effective_density_of_valence_states_at_300_K_per_cm3": 1.9e+20, "valence_top_at": "Γ", "distance_to_the_next_valence_band_eV": 0.08}, "structure": {"cell": {"a": 5.181, "b": 5.173, "c": 9.378, "beta": 122.98}, "sites": [["Zn", "2a", 0, 0, 0], ["Zn", "4e", 0.2324, 0.0283, 0.7347], ["Te", "2d", 0.5, 0, 0.5], ["O", "4e", 0.1513, 0.1006, 0.2757], ["O", "4e", 0.2309, 0.6756, 0.0498], ["O", "4e", 0.4277, 0.1953, 0.0904]], "relaxed_in": "r²SCAN", "starting_structure": "a guess, made by putting other elements into another crystal's structure, and relaxing or resizing it with learned potentials"}, "ground_state": {"method": "r²SCAN", "program": "dft", "energy_above_hull_meV_per_atom": 54, "magnetic_order": "none"}, "notes_on_the_results": {"notes": ["The remaining notes are on the crystal's structure and ground state.", "The crystal lies 54 meV per atom above another structure of this formula, one built by analogy with a form of Zn₂CoTeO₆, in space group C2/c.", "Another structure of this formula, a measured one (COD 2211529) in space group C2/c, lies 48 meV per atom below the crystal."]}, "run_times": {"this_property": ["r²SCAN single point with band energies, 6 runs (20 atoms, 48 k-points): from 9 s (bands at 74 k-points) to 36 s (bands at 320 k-points) on 16 vCPUs (Intel Xeon), summing to 2.1 min.", "BoltzTraP2, band interpolation and Boltzmann transport (20 atoms, 6 bands, 629 irreducible k-points): 28 s on 4 vCPUs (Intel Xeon).", "Together these used 36 vCPU-minutes."]}}